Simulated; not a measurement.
{"series": "Al0.67Sc0.33N with n B on cation sites, in a cell of 48 formula units, as a film at 0% strain", "what_changes": "the number n", "about": "These values are gathered from the members' own records, and the series may have further members that aren't given here. A pair of members is compared in the methods that have both. The methods disagree on it if two put it in opposite orders, each by more than any stated margin, and it's otherwise too close to tell if one is within that margin. Signs are counted likewise. A percentage is null where the mean size is within the margin. Agreement between methods doesn't show that they're right.", "quantities": [{"quantity": "the wurtzite phase's gap, in eV", "methods_and_checks": ["DFT, from structures that the learned potential PET-MAD proposed. Each semilocal functional has its own relaxations, and any other method is a single point on those of r²SCAN+rVV10. A film is a bulk cell, strained from its own composition's stress-free wurtzite phase. The gap counts a defect's level. The nearest checks against measurements follow. The HSE06 gap, against AlScN, AlBN, AlYN and ZnMgO films: 12% off on 13 values (mark 10%); the changes are 39% off; 7 of 8 go the right way. This missed our marks."], "members": [{"member": "n = 0 (Al32Sc16N48)", "r²SCAN+rVV10": 3.7, "r²SCAN": 3.75, "PBEsol": 3.19, "LDA": 3.14, "HSE06": 4.58}, {"member": "n = 4 (Al28Sc16B4N48)", "r²SCAN+rVV10": 2.78, "r²SCAN": 2.79, "PBEsol": 2.35, "LDA": 2.32, "HSE06": 3.64}, {"member": "n = 8 (Al24Sc16B8N48)", "r²SCAN+rVV10": 2.53, "r²SCAN": 2.51, "PBEsol": 2.22, "LDA": 2.2, "HSE06": 3.39}], "agreement": {"margin": 0.03, "all methods": {"on_each_member's_sign": {"agree": 3, "disagree": 0}, "on_each_pair's_order": {"agree": 3, "disagree": 0}}, "r²SCAN against r²SCAN+rVV10": {"on_each_member's_sign": {"agree": 3, "disagree": 0}, "on_each_pair's_order": {"agree": 3, "disagree": 0}, "mean_difference": 0.0133, "mean_absolute_difference_as_percent_of_the_mean_size": 0.9, "mean_absolute_difference_in_changes_between_members_as_percent_of_their_mean_size": 6.0}, "PBEsol against r²SCAN+rVV10": {"on_each_member's_sign": {"agree": 3, "disagree": 0}, "on_each_pair's_order": {"agree": 3, "disagree": 0}, "mean_difference": -0.417, "mean_absolute_difference_as_percent_of_the_mean_size": 13.9, "mean_absolute_difference_in_changes_between_members_as_percent_of_their_mean_size": 17.1}, "LDA against r²SCAN+rVV10": {"on_each_member's_sign": {"agree": 3, "disagree": 0}, "on_each_pair's_order": {"agree": 3, "disagree": 0}, "mean_difference": -0.45, "mean_absolute_difference_as_percent_of_the_mean_size": 15.0, "mean_absolute_difference_in_changes_between_members_as_percent_of_their_mean_size": 19.7}, "HSE06 against r²SCAN+rVV10": {"on_each_member's_sign": {"agree": 3, "disagree": 0}, "on_each_pair's_order": {"agree": 3, "disagree": 0}, "mean_difference": 0.867, "mean_absolute_difference_as_percent_of_the_mean_size": 28.9, "mean_absolute_difference_in_changes_between_members_as_percent_of_their_mean_size": 1.7}}}, {"quantity": "the barrier to uniform reversal by the layered hexagonal structure, in meV per formula unit", "methods_and_checks": ["DFT, from structures that the learned potential PET-MAD proposed. Each semilocal functional has its own relaxations, and any other method is a single point on those of r²SCAN+rVV10. A film is a bulk cell, strained from its own composition's stress-free wurtzite phase. A barrier is its top over the starting state, so it leaves out the larger climb from any lower structure on the way. Barriers have no measured values. The nearest checks against measurements follow, for r²SCAN+rVV10. The steepest slope of a uniform reversal's energy against its polarisation, in stress-free cells, against alloy films' coercive fields: 4.0 times as large on 9 values (mark 50%). This missed our marks. In clamped AlScN it's 6 times. Films switch by nuclei and moving walls. That slope's relative changes, against those of coercive fields: the changes are 39% off; 12 of 14 go the right way. This met our marks."], "members": [{"member": "n = 0 (Al32Sc16N48)", "r²SCAN+rVV10": 228.8, "r²SCAN": 240.8, "PBEsol": 185.4, "LDA": 176.7, "HSE06": 227.4}, {"member": "n = 4 (Al28Sc16B4N48)", "r²SCAN+rVV10": 203.1, "r²SCAN": 213.2, "PBEsol": 162.5, "LDA": 156.2, "HSE06": 204.4}, {"member": "n = 8 (Al24Sc16B8N48)", "r²SCAN+rVV10": 230.0, "r²SCAN": 235.4, "PBEsol": 200.9, "LDA": 200.3, "HSE06": 233.2}], "agreement": {"margin": 2.0, "all methods": {"on_each_member's_sign": {"agree": 3, "disagree": 0}, "on_each_pair's_order": {"agree": 2, "disagree": 1}}, "r²SCAN against r²SCAN+rVV10": {"on_each_member's_sign": {"agree": 3, "disagree": 0}, "on_each_pair's_order": {"agree": 2, "disagree": 0, "too_close_to_tell": 1}, "mean_difference": 9.17, "mean_absolute_difference_as_percent_of_the_mean_size": 4.2, "mean_absolute_difference_in_changes_between_members_as_percent_of_their_mean_size": 24.5}, "PBEsol against r²SCAN+rVV10": {"on_each_member's_sign": {"agree": 3, "disagree": 0}, "on_each_pair's_order": {"agree": 2, "disagree": 0, "too_close_to_tell": 1}, "mean_difference": -37.7, "mean_absolute_difference_as_percent_of_the_mean_size": 17.1, "mean_absolute_difference_in_changes_between_members_as_percent_of_their_mean_size": 53.2}, "LDA against r²SCAN+rVV10": {"on_each_member's_sign": {"agree": 3, "disagree": 0}, "on_each_pair's_order": {"agree": 2, "disagree": 0, "too_close_to_tell": 1}, "mean_difference": -42.9, "mean_absolute_difference_as_percent_of_the_mean_size": 19.4, "mean_absolute_difference_in_changes_between_members_as_percent_of_their_mean_size": 83.3}, "HSE06 against r²SCAN+rVV10": {"on_each_member's_sign": {"agree": 3, "disagree": 0}, "on_each_pair's_order": {"agree": 2, "disagree": 0, "too_close_to_tell": 1}, "mean_difference": 1.03, "mean_absolute_difference_as_percent_of_the_mean_size": 0.9, "mean_absolute_difference_in_changes_between_members_as_percent_of_their_mean_size": 17.1}}}, {"quantity": "the barrier on the lowest free path found, in meV per formula unit", "methods_and_checks": ["DFT, from structures that the learned potential PET-MAD proposed. Each semilocal functional has its own relaxations, and any other method is a single point on those of r²SCAN+rVV10. A film is a bulk cell, strained from its own composition's stress-free wurtzite phase. A barrier is its top over the starting state, so it leaves out the larger climb from any lower structure on the way. On a free path the rows of atoms needn't reverse in step, so its barrier depends on the cell's size. The main method is r²SCAN+rVV10. The other methods have only the saddle that is highest in the main one. Barriers have no measured values. The nearest checks against measurements follow, for r²SCAN+rVV10. The steepest slope of a uniform reversal's energy against its polarisation, in stress-free cells, against alloy films' coercive fields: 4.0 times as large on 9 values (mark 50%). This missed our marks. In clamped AlScN it's 6 times. Films switch by nuclei and moving walls. That slope's relative changes, against those of coercive fields: the changes are 39% off; 12 of 14 go the right way. This met our marks."], "members": [{"member": "n = 0 (Al32Sc16N48)", "r²SCAN+rVV10": 61.9, "r²SCAN": 59.3, "PBEsol": 59.9, "LDA": 61.2, "HSE06": 58.3}, {"member": "n = 4 (Al28Sc16B4N48)", "r²SCAN+rVV10": 52.2, "r²SCAN": 49.8, "PBEsol": 49.1, "LDA": 50.8, "HSE06": 48.4}, {"member": "n = 8 (Al24Sc16B8N48)", "r²SCAN+rVV10": 65.3, "r²SCAN": 59.9, "PBEsol": 53.3, "LDA": 58.3, "HSE06": 62.7}], "agreement": {"margin": 2.0, "all methods": {"on_each_member's_sign": {"agree": 3, "disagree": 0}, "on_each_pair's_order": {"agree": 2, "disagree": 1}}, "r²SCAN against r²SCAN+rVV10": {"on_each_member's_sign": {"agree": 3, "disagree": 0}, "on_each_pair's_order": {"agree": 2, "disagree": 0, "too_close_to_tell": 1}, "mean_difference": -3.47, "mean_absolute_difference_as_percent_of_the_mean_size": 5.8, "mean_absolute_difference_in_changes_between_members_as_percent_of_their_mean_size": 22.9}, "PBEsol against r²SCAN+rVV10": {"on_each_member's_sign": {"agree": 3, "disagree": 0}, "on_each_pair's_order": {"agree": 2, "disagree": 1}, "mean_difference": -5.7, "mean_absolute_difference_as_percent_of_the_mean_size": 9.5, "mean_absolute_difference_in_changes_between_members_as_percent_of_their_mean_size": 76.3}, "LDA against r²SCAN+rVV10": {"on_each_member's_sign": {"agree": 3, "disagree": 0}, "on_each_pair's_order": {"agree": 2, "disagree": 1}, "mean_difference": -3.03, "mean_absolute_difference_as_percent_of_the_mean_size": 5.1, "mean_absolute_difference_in_changes_between_members_as_percent_of_their_mean_size": 48.1}, "HSE06 against r²SCAN+rVV10": {"on_each_member's_sign": {"agree": 3, "disagree": 0}, "on_each_pair's_order": {"agree": 3, "disagree": 0}, "mean_difference": -3.33, "mean_absolute_difference_as_percent_of_the_mean_size": 5.6, "mean_absolute_difference_in_changes_between_members_as_percent_of_their_mean_size": 9.2}}}, {"quantity": "the polarisation that reverses by the layered hexagonal structure, in μC/cm²", "methods_and_checks": ["DFT, from structures that the learned potential PET-MAD proposed. Each semilocal functional has its own relaxations, and any other method is a single point on those of r²SCAN+rVV10. A film is a bulk cell, strained from its own composition's stress-free wurtzite phase. The nearest checks against measurements follow, for r²SCAN+rVV10. The polarisation, against the remanent one of AlScN, AlBN, AlYN, AlGdN, GaScN and ZnMgO films: 7% off on 15 values (mark 10%); the changes are 37% off; 6 of 6 go the right way. This met our marks."], "members": [{"member": "n = 0 (Al32Sc16N48)", "r²SCAN+rVV10": 110.5, "r²SCAN": 111.3, "PBEsol": 108.4, "LDA": 108.6}, {"member": "n = 4 (Al28Sc16B4N48)", "r²SCAN+rVV10": 98.1, "r²SCAN": 99.1, "PBEsol": 95.5, "LDA": 95.4}, {"member": "n = 8 (Al24Sc16B8N48)", "r²SCAN+rVV10": 102.1, "r²SCAN": 103.0, "PBEsol": 99.0, "LDA": 99.0}], "agreement": {"margin": 0.3, "all methods": {"on_each_member's_sign": {"agree": 3, "disagree": 0}, "on_each_pair's_order": {"agree": 3, "disagree": 0}}, "r²SCAN against r²SCAN+rVV10": {"on_each_member's_sign": {"agree": 3, "disagree": 0}, "on_each_pair's_order": {"agree": 3, "disagree": 0}, "mean_difference": 0.9, "mean_absolute_difference_as_percent_of_the_mean_size": 0.9, "mean_absolute_difference_in_changes_between_members_as_percent_of_their_mean_size": 1.6}, "PBEsol against r²SCAN+rVV10": {"on_each_member's_sign": {"agree": 3, "disagree": 0}, "on_each_pair's_order": {"agree": 3, "disagree": 0}, "mean_difference": -2.6, "mean_absolute_difference_as_percent_of_the_mean_size": 2.5, "mean_absolute_difference_in_changes_between_members_as_percent_of_their_mean_size": 8.1}, "LDA against r²SCAN+rVV10": {"on_each_member's_sign": {"agree": 3, "disagree": 0}, "on_each_pair's_order": {"agree": 3, "disagree": 0}, "mean_difference": -2.57, "mean_absolute_difference_as_percent_of_the_mean_size": 2.5, "mean_absolute_difference_in_changes_between_members_as_percent_of_their_mean_size": 9.7}}}]}